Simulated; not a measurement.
{"formula": "SrBrCl", "space_group": "P2_1/m", "property": "refractive index and optical absorption", "method": {"name": "r²SCAN+rVV10 by independent particles, moved to HSE06's gap, without excitons, local fields, phonons or spin–orbit coupling", "program": "dft", "known_error": "In our tests on 54 crystals with direct gaps over 1.2 eV, it missed the refractive index measured below the gap by 3% on average, while Abbe numbers were about a quarter too high, and absorption near the edge was often only half the measured."}, "notes": ["The onsets rest on HSE06's gap, which is too narrow in such halides, and leave out excitons, which lower a real edge and so take back part of that error. In our tests on five, that gap lay from 1.5 eV under the measured edge of absorption to 0.3 above it.", "The remaining notes are on the crystal's structure and ground state.", "The gap of a halide in r²SCAN+rVV10 is typically 25 to 35% too narrow, by our tests."], "caution": "Some of these results are doubtful; see the notes after them.", "values": {"refractive_index_at_long_wavelengths": 1.72, "electronic_permittivity": 2.97, "refractive_index_at_589_nm": 1.75, "birefringence_at_long_wavelengths": 0.007, "birefringence_at_589_nm": 0.008, "abbe_number": 41, "onset_of_direct_absorption_at_1_per_μm_eV": 6.34, "onset_above_band_gap_eV": 0.07, "onset_of_direct_absorption_at_10_per_μm_eV": 6.74, "direct_absorption_at_589_nm_per_μm": 0, "efficiency_of_an_ideal_solar_cell_0.5_μm_thick_by_direct_absorption_percent": 0.0}, "structure": {"cell": {"a": 5.772, "b": 4.6, "c": 7.536, "beta": 106.85}, "sites": [["Sr", "2e", 0.1682, 0.25, 0.2659], ["Br", "2e", 0.7306, 0.25, 0.4333], ["Cl", "2e", 0.7463, 0.25, 0.9384]], "relaxed_in": "r²SCAN+rVV10", "starting_structure": "a calculated one from the Alexandria database"}, "ground_state": {"method": "r²SCAN+rVV10", "program": "dft", "energy_above_hull_meV_per_atom": 62, "magnetic_order": "none"}, "notes_on_the_results": {"notes": ["Every transition is moved up by 0.65 eV, which makes the least direct gap 6.27 eV, as in HSE06. That is also its band gap.", "The transition across r²SCAN+rVV10's least direct gap, at Γ, is allowed: its Kane energy 2|p|²/m is 2.79 eV, as a mean over polarisations. Another strong transition lies only 0.09 eV higher, and isn't counted.", "Some polarisation reaches 1 per μm at 6.28 eV, and at 6.37 eV all of them do, a spread of 0.09 eV. The first polarisation lies at 7° from a and the last nearly perpendicular to the ab plane, 88° apart.", "Up to 13 eV, the mean ε₂, smoothed by 0.1 eV, has a peak of 5.8 at 8.3 eV.", "Spin–orbit coupling, which is left out, narrows the least direct gap by 0.15 eV, and may move the onsets by as much.", "The remaining notes are on the crystal's structure and ground state.", "The crystal lies 62 meV per atom above another structure of this formula, one from our own calculations in space group Pnma."]}, "run_times": {"this_property": ["HSE06 single point with band energies (6 atoms, 24 k-points, bands at 4 k-points): 4 s on 16 vCPUs (AMD EPYC).", "r²SCAN+rVV10 single point with independent-particle optics (6 atoms, 90 k-points, 71 bands, k·p interpolation between the k-points): 27 s on 4 vCPUs (AMD EPYC).", "r²SCAN+rVV10 single point with independent-particle optics (6 atoms, 90 k-points, 1 k-point for the optics, 31 empty bands): 12 s on 4 vCPUs (AMD EPYC).", "Together these used 3.7 vCPU-minutes."]}}